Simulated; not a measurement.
{"formula": "NiPdAu2O4", "space_group": "C2/m", "property": "orbital make-up of the electronic states", "method": {"name": "r²SCAN+U (U = 2.4 eV on Ni), with Löwdin's projections of the states", "program": "our DFT code", "known_error": "In our tests on eleven compounds of Cr to Ni, VASP's U, which acts on other orbitals than our DFT code's, gave the d states 1 to 9 points more of the valence edge, in one made the lowest empty state another band's, and moved the d states' centre up by up to 0.4 eV and the anion's p down by up to 0.6 in the five where those were compared, while another choice of orbitals often changes a share by 10 to 60% of itself."}, "notes": ["Our DFT code projects the states on free atoms' orbitals, made orthogonal by Löwdin's method, and our own script averages over energy, so counts and shares are approximate.", "A shell's centre is the mean energy of the middle 80% of its filled states, over all its element's atoms, and its marks are the means around their 10% and 90% points. Its count includes its share of the bonds, so a formally empty shell has one too.", "What a shell has below the lowest energy that is counted, as in the 2s bands of N, O and F, is left out, so its count can be short.", "Energies are from the Fermi level, and states are counted down to −12 eV. A shell may have gaps between its marks, so its centre is a mean and needn't be a level. Weight in a distant band can pull a mark far out, and the centre too.", "The U lowers the filled states of the shell that it acts on and raises the empty ones, so these figures depend on its size.", "Densities of states are of both spins, and are converged to about 5%, except beside narrow peaks and in dips. Those at the Fermi level are averaged over about 0.1 eV, so beside a steep edge they take in its tail.", "The rest of the states lies in shells that aren't named, such as most elements' outer s, or in no orbital, as between the atoms. Most metals' empty p shells aren't projected on, so their neighbours' counts and shares take in part of that weight.", "These states are calculated without spin–orbit coupling, which would split Au 5d.", "The remaining notes are on the crystal's structure and ground state.", "r²SCAN+U can choose the wrong magnetic order, or give one to a crystal that really has none."], "caution": "The crystal's structure or ground state is in some doubt; see the notes after the results.", "values": {"filled_shells": {"Ni 3d": {"electrons_per_atom": 8.2, "centre_eV": -3.57, "lower_mark_eV": -6.5, "upper_mark_eV": -2.0}, "Pd 4d": {"electrons_per_atom": 8.0, "centre_eV": -4.65, "lower_mark_eV": -7.7, "upper_mark_eV": -2.2}, "Au 5d": {"electrons_per_atom": 9.4, "centre_eV": -3.62, "lower_mark_eV": -6.0, "upper_mark_eV": -1.6}, "O 2p": {"electrons_per_atom": 5.0, "centre_eV": -4.98, "lower_mark_eV": -7.7, "upper_mark_eV": -1.8}}, "states_at_the_fermi_level_per_eV_per_atom": 0.064, "mean_states_per_eV_per_atom_in_ranges_from_the_fermi_level": {"−1.5 to 0 eV": 0.31, "−0.3 to 0 eV": 0.1, "0 to 0.3 eV": 0.25, "0 to 1.5 eV": 0.33}, "shares_at_the_fermi_level_percent": {"O 2p": 34, "Pd 4d": 33, "Au 5d": 16, "Ni 3d": 3, "the rest": 15}, "states_at_the_fermi_level_per_eV_per_atom_of_its_element": {"Ni 3d": 0.013, "Pd 4d": 0.17, "Au 5d": 0.041, "O 2p": 0.044}}, "structure": {"cell": {"a": 12.306, "b": 3.073, "c": 5.329, "beta": 98.01}, "sites": [["Ni", "2a", 0, 0, 0], ["Pd", "2d", 0, 0.5, 0.5], ["Au", "4i", 0.252, 0, 0.7456], ["O", "4i", 0.0844, 0, 0.688], ["O", "4i", 0.4181, 0, 0.8035]], "relaxed_in": "r²SCAN+U (U = 2.4 eV on Ni)", "starting_structure": "a calculated one, made by putting other elements into a structure from the Materials Project or the Crystallography Open Database and relaxing it with the learned potential PET-OMat"}, "ground_state": {"method": "r²SCAN+U", "program": "our DFT code", "energy_above_hull_meV_per_atom": 0, "magnetic_order": "antiferromagnetic"}, "notes_on_the_results": {"notes": ["Within 1.5 eV of the Fermi level the density of states, per eV and atom and averaged over about 0.1 eV, is highest (0.71) at +1.10 eV. It stays above half of that from +0.88 to +1.28 eV. Within 1.5 eV of the Fermi level it is lowest (0.006) at the upper end of that range.", "The remaining notes are on the crystal's structure and ground state.", "The electrons with a U may settle in several states, and this is the lowest that a search found in this cell.", "The crystal comes out as a metal with its U, which suits insulators: a U favours moments, and an order of charges or orbitals that would open a gap can be missed."]}, "run_times": {"this_property": ["Our DFT code, r²SCAN+U single point with density of states (16 atoms, 294 k-points, 1,859-point k-mesh for the density of states, spin-polarised): 4.4 min on 16 vCPUs (AMD EPYC)."]}}